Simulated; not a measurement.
{"formula": "Rh(O2)F4", "space_group": "P-1", "property": "band gap", "method": {"name": "HSE06, without phonons or spin–orbit coupling", "program": "dft", "known_error": "In our one test on a magnet of a 4d or 5d metal HSE06's gap was about 2 eV wider than the measured one, and in 44 magnetic insulators of 3d metals it missed by 0.7 eV on average."}, "notes": ["Whether the gap is direct is judged in the zone of the magnetic cell, which is twice as large as the crystal's primitive cell and folds its bands.", "An atomic sphere holds only a third to three quarters of a 4d or 5d ion's spin.", "The remaining notes are on the crystal's structure and ground state.", "r²SCAN+rVV10 can choose the wrong magnetic order, or give one to a crystal that really has none."], "caution": "The crystal's structure or ground state is in some doubt; see the notes after the results.", "values": {"band_gap_eV": 0.7, "gap_type": "indirect", "least_direct_gap_eV": 0.75, "sizes_of_the_largest_moments_within_atomic_spheres_μB": {"O": 0.54, "Rh": 0.49, "F": 0.15}}, "structure": {"cell": {"a": 3.055, "b": 4.475, "c": 8.004, "alpha": 62.94, "beta": 87.61, "gamma": 90.79}, "sites": [["Rh", "1a", 0, 0, 0], ["O", "2i", 0.4871, 0.1259, 0.5074], ["F", "2i", 0.0155, 0.8232, 0.8287], ["F", "2i", 0.4852, 0.7133, 0.1372]], "relaxed_in": "r²SCAN+rVV10", "starting_structure": "a calculated one from the Alexandria database"}, "ground_state": {"method": "r²SCAN+rVV10", "program": "dft", "energy_above_hull_meV_per_atom": 47, "band_gap_eV": 0.19, "magnetic_order": "antiferromagnetic"}, "notes_on_the_results": {"notes": ["The remaining notes are on the crystal's structure and ground state.", "The crystal's relaxation moved far from the starting structure.", "The ground state leaves out spin–orbit coupling, which is strong on Rh, and can change or remove the moments, and with them the order and any gap."]}, "run_times": {"this_property": ["HSE06 single point with band energies, 3 runs (14 atoms, 45 k-points, spin-polarised): from 39 s (bands at 9 k-points) to 44 s (bands at 14 k-points) on 16 vCPUs (AMD EPYC), summing to 2.1 min.", "PBEsol+U single point, 6 runs (14 atoms, 18 k-points, spin-polarised): 7 to 10 s each on 4 vCPUs (AMD EPYC), summing to 49 s.", "PBEsol+U search for the lowest filling of the orbitals (14 atoms, 18 k-points, spin-polarised, light settings): 44 s on 4 vCPUs (AMD EPYC).", "Together these used 40 vCPU-minutes."]}}